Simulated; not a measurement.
{"series": "Fluorite oxides with 2 Er on cation sites and 1 anion vacancy, in a cell of 32 formula units, as a (001) film at 0% strain", "what_changes": "the host", "about": "These values are gathered from the members' own records, and the series may have further members that aren't given here. A pair of members is compared in the methods that have both. The methods disagree on it if two put it in opposite orders, each by more than any stated margin, and it's otherwise too close to tell if one is within that margin. Signs are counted likewise. A percentage is null where the mean size is within the margin. Agreement between methods doesn't show that they're right.", "quantities": [{"quantity": "the monoclinic (P2₁/c) phase's energy over that of the polar phase in the film's named orientation, in meV per formula unit", "methods_and_checks": ["DFT, from structures that the learned potential PET-MAD proposed. Each semilocal functional has its own relaxations, and any other method is a single point on those of r²SCAN+rVV10. A film is a bulk cell, strained from its own composition's stress-free polar phase. This phase takes its lowest orientation on that plane in r²SCAN+rVV10, while the polar one that it's set against isn't turned. The other methods mostly keep that orientation, which needn't be their lowest. The nearest checks against measurements follow, for r²SCAN+rVV10. The tetragonal phase's energy over the monoclinic's at 0 K, against the heats of that change in hot HfO2 and ZrO2: 28% too high on 2 values (mark 30%); the change is 98% off. This missed our marks. Whether the dopants with which one lab found a high remanent polarisation (Y, La, Sr, Ba, Nd, Sm and Er) favour polar over monoclinic HfO2, at 6.25%, more than those with a low one (Al, Ga, In, Mg, Co and Ni): 42 of 42 pairs go the right way. This met our marks. The order within either group wasn't tested. Which way HfO2's phases move with more Y, Sr, Ba, Mg or Ce, against experiment: 5 of 6 go the right way. This met our marks. The wrong one is Mg's."], "members": [{"member": "Hf0.5Zr0.5O2", "r²SCAN+rVV10": -21.7, "r²SCAN": -36.6, "PBEsol": -38.6, "LDA": -26.5, "HSE06": -45.2}, {"member": "HfO2", "r²SCAN+rVV10": -26.1, "r²SCAN": -41.6, "PBEsol": -42.3, "LDA": -31.4, "HSE06": -46.7}, {"member": "ZrO2", "r²SCAN+rVV10": -19.8, "r²SCAN": -34.0, "PBEsol": -36.9, "LDA": -23.9, "HSE06": -44.6}], "agreement": {"margin": 2.0, "all methods": {"on_each_member's_sign": {"agree": 3, "disagree": 0}, "on_each_pair's_order": {"agree": 1, "disagree": 0, "too_close_to_tell": 2}}, "r²SCAN against r²SCAN+rVV10": {"on_each_member's_sign": {"agree": 3, "disagree": 0}, "on_each_pair's_order": {"agree": 2, "disagree": 0, "too_close_to_tell": 1}, "mean_difference": -14.9, "mean_absolute_difference_as_percent_of_the_mean_size": 66.0, "mean_absolute_difference_in_changes_between_members_as_percent_of_their_mean_size": 20.6}, "PBEsol against r²SCAN+rVV10": {"on_each_member's_sign": {"agree": 3, "disagree": 0}, "on_each_pair's_order": {"agree": 2, "disagree": 0, "too_close_to_tell": 1}, "mean_difference": -16.7, "mean_absolute_difference_as_percent_of_the_mean_size": 74.3, "mean_absolute_difference_in_changes_between_members_as_percent_of_their_mean_size": 14.3}, "LDA against r²SCAN+rVV10": {"on_each_member's_sign": {"agree": 3, "disagree": 0}, "on_each_pair's_order": {"agree": 2, "disagree": 0, "too_close_to_tell": 1}, "mean_difference": -4.73, "mean_absolute_difference_as_percent_of_the_mean_size": 21.0, "mean_absolute_difference_in_changes_between_members_as_percent_of_their_mean_size": 19.0}, "HSE06 against r²SCAN+rVV10": {"on_each_member's_sign": {"agree": 3, "disagree": 0}, "on_each_pair's_order": {"agree": 1, "disagree": 0, "too_close_to_tell": 2}, "mean_difference": -23.0, "mean_absolute_difference_as_percent_of_the_mean_size": 101.9, "mean_absolute_difference_in_changes_between_members_as_percent_of_their_mean_size": 66.7}}}, {"quantity": "the tetragonal (P4₂/nmc) phase's energy over that of the polar phase in the film's named orientation, in meV per formula unit", "methods_and_checks": ["DFT, from structures that the learned potential PET-MAD proposed. Each semilocal functional has its own relaxations, and any other method is a single point on those of r²SCAN+rVV10. A film is a bulk cell, strained from its own composition's stress-free polar phase. This phase takes its lowest orientation on that plane in r²SCAN+rVV10, while the polar one that it's set against isn't turned. The other methods mostly keep that orientation, which needn't be their lowest. The nearest checks against measurements follow, for r²SCAN+rVV10. The tetragonal phase's energy over the monoclinic's at 0 K, against the heats of that change in hot HfO2 and ZrO2: 28% too high on 2 values (mark 30%); the change is 98% off. This missed our marks. Whether the dopants with which one lab found a high remanent polarisation (Y, La, Sr, Ba, Nd, Sm and Er) favour polar over monoclinic HfO2, at 6.25%, more than those with a low one (Al, Ga, In, Mg, Co and Ni): 42 of 42 pairs go the right way. This met our marks. The order within either group wasn't tested. Which way HfO2's phases move with more Y, Sr, Ba, Mg or Ce, against experiment: 5 of 6 go the right way. This met our marks. The wrong one is Mg's."], "members": [{"member": "Hf0.5Zr0.5O2", "note": "Its own record lists a doubt. The cell that is listed as tetragonal is so only on average. It has distorted with the cell's own period, and only 53% of the Hf and Zr that could have eight bonds keep them. An undistorted tetragonal phase would lie higher.", "r²SCAN+rVV10": 28.8, "r²SCAN": 30.2, "PBEsol": 27.6, "LDA": 20.4, "HSE06": 28.8}, {"member": "HfO2", "note": "Its own record lists a doubt. The cell that is listed as tetragonal is so only on average. It has distorted with the cell's own period, and only 42% of the Hf and Zr that could have eight bonds keep them. An undistorted tetragonal phase would lie higher.", "r²SCAN+rVV10": 48.3, "r²SCAN": 46.7, "PBEsol": 44.5, "LDA": 40.5, "HSE06": 43.5}, {"member": "ZrO2", "r²SCAN+rVV10": 8.5, "r²SCAN": 13.1, "PBEsol": 10.3, "LDA": -3.6, "HSE06": 15.2}], "agreement": {"margin": 2.0, "all methods": {"on_each_member's_sign": {"agree": 2, "disagree": 1}, "on_each_pair's_order": {"agree": 3, "disagree": 0}}, "r²SCAN against r²SCAN+rVV10": {"on_each_member's_sign": {"agree": 3, "disagree": 0}, "on_each_pair's_order": {"agree": 3, "disagree": 0}, "mean_difference": 1.47, "mean_absolute_difference_as_percent_of_the_mean_size": 8.9, "mean_absolute_difference_in_changes_between_members_as_percent_of_their_mean_size": 15.6}, "PBEsol against r²SCAN+rVV10": {"on_each_member's_sign": {"agree": 3, "disagree": 0}, "on_each_pair's_order": {"agree": 3, "disagree": 0}, "mean_difference": -1.07, "mean_absolute_difference_as_percent_of_the_mean_size": 7.9, "mean_absolute_difference_in_changes_between_members_as_percent_of_their_mean_size": 14.1}, "LDA against r²SCAN+rVV10": {"on_each_member's_sign": {"agree": 2, "disagree": 1}, "on_each_pair's_order": {"agree": 3, "disagree": 0}, "mean_difference": -9.43, "mean_absolute_difference_as_percent_of_the_mean_size": 33.1, "mean_absolute_difference_in_changes_between_members_as_percent_of_their_mean_size": 10.8}, "HSE06 against r²SCAN+rVV10": {"on_each_member's_sign": {"agree": 3, "disagree": 0}, "on_each_pair's_order": {"agree": 3, "disagree": 0}, "mean_difference": 0.633, "mean_absolute_difference_as_percent_of_the_mean_size": 13.4, "mean_absolute_difference_in_changes_between_members_as_percent_of_their_mean_size": 28.9}}}, {"quantity": "the best-oriented polar phase's energy over that of the polar phase in the film's named orientation, in meV per formula unit", "methods_and_checks": ["DFT, from structures that the learned potential PET-MAD proposed. Each semilocal functional has its own relaxations, and any other method is a single point on those of r²SCAN+rVV10. A film is a bulk cell, strained from its own composition's stress-free polar phase. This phase takes its lowest orientation on that plane in r²SCAN+rVV10, while the polar one that it's set against isn't turned. The other methods mostly keep that orientation, which needn't be their lowest. The nearest checks against measurements follow, for r²SCAN+rVV10. The tetragonal phase's energy over the monoclinic's at 0 K, against the heats of that change in hot HfO2 and ZrO2: 28% too high on 2 values (mark 30%); the change is 98% off. This missed our marks. Whether the dopants with which one lab found a high remanent polarisation (Y, La, Sr, Ba, Nd, Sm and Er) favour polar over monoclinic HfO2, at 6.25%, more than those with a low one (Al, Ga, In, Mg, Co and Ni): 42 of 42 pairs go the right way. This met our marks. The order within either group wasn't tested. Which way HfO2's phases move with more Y, Sr, Ba, Mg or Ce, against experiment: 5 of 6 go the right way. This met our marks. The wrong one is Mg's."], "members": [{"member": "Hf0.5Zr0.5O2", "r²SCAN+rVV10": 0.0, "r²SCAN": 0.0, "PBEsol": 0.0, "LDA": 0.0, "HSE06": 0.0}, {"member": "HfO2", "r²SCAN+rVV10": 0.0, "r²SCAN": 0.0, "PBEsol": 0.0, "LDA": 0.0, "HSE06": 0.0}, {"member": "ZrO2", "r²SCAN+rVV10": 0.0, "r²SCAN": 0.0, "PBEsol": 0.0, "LDA": 0.0, "HSE06": 0.0}], "agreement": {"margin": 2.0, "all methods": {"on_each_member's_sign": {"agree": 0, "disagree": 0, "too_close_to_tell": 3}, "on_each_pair's_order": {"agree": 0, "disagree": 0, "too_close_to_tell": 3}}, "r²SCAN against r²SCAN+rVV10": {"on_each_member's_sign": {"agree": 0, "disagree": 0, "too_close_to_tell": 3}, "on_each_pair's_order": {"agree": 0, "disagree": 0, "too_close_to_tell": 3}, "mean_difference": 0.0, "mean_absolute_difference_as_percent_of_the_mean_size": null, "mean_absolute_difference_in_changes_between_members_as_percent_of_their_mean_size": null}, "PBEsol against r²SCAN+rVV10": {"on_each_member's_sign": {"agree": 0, "disagree": 0, "too_close_to_tell": 3}, "on_each_pair's_order": {"agree": 0, "disagree": 0, "too_close_to_tell": 3}, "mean_difference": 0.0, "mean_absolute_difference_as_percent_of_the_mean_size": null, "mean_absolute_difference_in_changes_between_members_as_percent_of_their_mean_size": null}, "LDA against r²SCAN+rVV10": {"on_each_member's_sign": {"agree": 0, "disagree": 0, "too_close_to_tell": 3}, "on_each_pair's_order": {"agree": 0, "disagree": 0, "too_close_to_tell": 3}, "mean_difference": 0.0, "mean_absolute_difference_as_percent_of_the_mean_size": null, "mean_absolute_difference_in_changes_between_members_as_percent_of_their_mean_size": null}, "HSE06 against r²SCAN+rVV10": {"on_each_member's_sign": {"agree": 0, "disagree": 0, "too_close_to_tell": 3}, "on_each_pair's_order": {"agree": 0, "disagree": 0, "too_close_to_tell": 3}, "mean_difference": 0.0, "mean_absolute_difference_as_percent_of_the_mean_size": null, "mean_absolute_difference_in_changes_between_members_as_percent_of_their_mean_size": null}}}, {"quantity": "the polar phase's gap, in eV", "methods_and_checks": ["DFT, from structures that the learned potential PET-MAD proposed. Each semilocal functional has its own relaxations, and any other method is a single point on those of r²SCAN+rVV10. A film is a bulk cell, strained from its own composition's stress-free polar phase. The gap counts a defect's level. The nearest checks against measurements follow. The HSE06 gap, against a film of Hf0.5Zr0.5O2: 6% too high on 1 value (mark 10%). This met our marks."], "members": [{"member": "Hf0.5Zr0.5O2", "r²SCAN+rVV10": 3.78, "r²SCAN": 3.86, "PBEsol": 3.39, "LDA": 3.35, "HSE06": 4.9}, {"member": "HfO2", "r²SCAN+rVV10": 3.81, "r²SCAN": 3.9, "PBEsol": 3.41, "LDA": 3.37, "HSE06": 4.93}, {"member": "ZrO2", "r²SCAN+rVV10": 3.72, "r²SCAN": 3.8, "PBEsol": 3.33, "LDA": 3.31, "HSE06": 4.83}], "agreement": {"margin": 0.03, "all methods": {"on_each_member's_sign": {"agree": 3, "disagree": 0}, "on_each_pair's_order": {"agree": 2, "disagree": 0, "too_close_to_tell": 1}}, "r²SCAN against r²SCAN+rVV10": {"on_each_member's_sign": {"agree": 3, "disagree": 0}, "on_each_pair's_order": {"agree": 2, "disagree": 0, "too_close_to_tell": 1}, "mean_difference": 0.0833, "mean_absolute_difference_as_percent_of_the_mean_size": 2.2, "mean_absolute_difference_in_changes_between_members_as_percent_of_their_mean_size": 11.1}, "PBEsol against r²SCAN+rVV10": {"on_each_member's_sign": {"agree": 3, "disagree": 0}, "on_each_pair's_order": {"agree": 2, "disagree": 0, "too_close_to_tell": 1}, "mean_difference": -0.393, "mean_absolute_difference_as_percent_of_the_mean_size": 10.4, "mean_absolute_difference_in_changes_between_members_as_percent_of_their_mean_size": 11.1}, "LDA against r²SCAN+rVV10": {"on_each_member's_sign": {"agree": 3, "disagree": 0}, "on_each_pair's_order": {"agree": 2, "disagree": 0, "too_close_to_tell": 1}, "mean_difference": -0.427, "mean_absolute_difference_as_percent_of_the_mean_size": 11.3, "mean_absolute_difference_in_changes_between_members_as_percent_of_their_mean_size": 33.3}, "HSE06 against r²SCAN+rVV10": {"on_each_member's_sign": {"agree": 3, "disagree": 0}, "on_each_pair's_order": {"agree": 2, "disagree": 0, "too_close_to_tell": 1}, "mean_difference": 1.12, "mean_absolute_difference_as_percent_of_the_mean_size": 29.6, "mean_absolute_difference_in_changes_between_members_as_percent_of_their_mean_size": 11.1}}}, {"quantity": "the barrier to uniform reversal by the tetragonal structure, in meV per formula unit", "methods_and_checks": ["DFT, from structures that the learned potential PET-MAD proposed. Each semilocal functional has its own relaxations, and any other method is a single point on those of r²SCAN+rVV10. A film is a bulk cell, strained from its own composition's stress-free polar phase. A barrier is its top over the starting state, so it leaves out the larger climb from any lower structure on the way. Barriers have no measured values. The nearest checks against measurements follow, for r²SCAN+rVV10. The steepest slope of a uniform reversal's energy against its polarisation, on the route where it's least, against the coercive fields along c of (111) HfO2 films with Ce, Y or Zr: 7.7 times as large on 5 values (mark 50%). This missed our marks. Films switch by nuclei and moving walls."], "members": [{"member": "Hf0.5Zr0.5O2", "r²SCAN+rVV10": 47.3, "r²SCAN": 50.0, "PBEsol": 45.6, "LDA": 40.7, "HSE06": 45.8}, {"member": "HfO2", "r²SCAN+rVV10": 70.6, "r²SCAN": 70.9, "PBEsol": 66.0, "LDA": 63.3, "HSE06": 66.7}, {"member": "ZrO2", "r²SCAN+rVV10": 31.6, "r²SCAN": 31.5, "PBEsol": 31.4, "LDA": 27.7, "HSE06": 31.5}], "agreement": {"margin": 2.0, "all methods": {"on_each_member's_sign": {"agree": 3, "disagree": 0}, "on_each_pair's_order": {"agree": 3, "disagree": 0}}, "r²SCAN against r²SCAN+rVV10": {"on_each_member's_sign": {"agree": 3, "disagree": 0}, "on_each_pair's_order": {"agree": 3, "disagree": 0}, "mean_difference": 0.967, "mean_absolute_difference_as_percent_of_the_mean_size": 2.1, "mean_absolute_difference_in_changes_between_members_as_percent_of_their_mean_size": 7.2}, "PBEsol against r²SCAN+rVV10": {"on_each_member's_sign": {"agree": 3, "disagree": 0}, "on_each_pair's_order": {"agree": 3, "disagree": 0}, "mean_difference": -2.17, "mean_absolute_difference_as_percent_of_the_mean_size": 4.3, "mean_absolute_difference_in_changes_between_members_as_percent_of_their_mean_size": 11.3}, "LDA against r²SCAN+rVV10": {"on_each_member's_sign": {"agree": 3, "disagree": 0}, "on_each_pair's_order": {"agree": 3, "disagree": 0}, "mean_difference": -5.93, "mean_absolute_difference_as_percent_of_the_mean_size": 11.9, "mean_absolute_difference_in_changes_between_members_as_percent_of_their_mean_size": 8.7}, "HSE06 against r²SCAN+rVV10": {"on_each_member's_sign": {"agree": 3, "disagree": 0}, "on_each_pair's_order": {"agree": 3, "disagree": 0}, "mean_difference": -1.83, "mean_absolute_difference_as_percent_of_the_mean_size": 3.7, "mean_absolute_difference_in_changes_between_members_as_percent_of_their_mean_size": 9.7}}}, {"quantity": "the barrier to uniform reversal across the cation planes, in meV per formula unit", "methods_and_checks": ["DFT, from structures that the learned potential PET-MAD proposed. Each semilocal functional has its own relaxations, and any other method is a single point on those of r²SCAN+rVV10. A film is a bulk cell, strained from its own composition's stress-free polar phase. A barrier is its top over the starting state, so it leaves out the larger climb from any lower structure on the way. Barriers have no measured values. The nearest checks against measurements follow, for r²SCAN+rVV10. The steepest slope of a uniform reversal's energy against its polarisation, on the route where it's least, against the coercive fields along c of (111) HfO2 films with Ce, Y or Zr: 7.7 times as large on 5 values (mark 50%). This missed our marks. Films switch by nuclei and moving walls."], "members": [{"member": "Hf0.5Zr0.5O2", "r²SCAN+rVV10": 150.4, "r²SCAN": 162.2, "PBEsol": 152.6, "LDA": 150.3, "HSE06": 180.1}, {"member": "HfO2", "r²SCAN+rVV10": 167.1, "r²SCAN": 179.0, "PBEsol": 167.7, "LDA": 165.5, "HSE06": 194.6}, {"member": "ZrO2", "r²SCAN+rVV10": 136.1, "r²SCAN": 148.2, "PBEsol": 139.7, "LDA": 137.5, "HSE06": 168.2}], "agreement": {"margin": 2.0, "all methods": {"on_each_member's_sign": {"agree": 3, "disagree": 0}, "on_each_pair's_order": {"agree": 3, "disagree": 0}}, "r²SCAN against r²SCAN+rVV10": {"on_each_member's_sign": {"agree": 3, "disagree": 0}, "on_each_pair's_order": {"agree": 3, "disagree": 0}, "mean_difference": 11.9, "mean_absolute_difference_as_percent_of_the_mean_size": 7.9, "mean_absolute_difference_in_changes_between_members_as_percent_of_their_mean_size": 1.0}, "PBEsol against r²SCAN+rVV10": {"on_each_member's_sign": {"agree": 3, "disagree": 0}, "on_each_pair's_order": {"agree": 3, "disagree": 0}, "mean_difference": 2.13, "mean_absolute_difference_as_percent_of_the_mean_size": 1.4, "mean_absolute_difference_in_changes_between_members_as_percent_of_their_mean_size": 9.7}, "LDA against r²SCAN+rVV10": {"on_each_member's_sign": {"agree": 3, "disagree": 0}, "on_each_pair's_order": {"agree": 3, "disagree": 0}, "mean_difference": -0.1, "mean_absolute_difference_as_percent_of_the_mean_size": 0.7, "mean_absolute_difference_in_changes_between_members_as_percent_of_their_mean_size": 9.7}, "HSE06 against r²SCAN+rVV10": {"on_each_member's_sign": {"agree": 3, "disagree": 0}, "on_each_pair's_order": {"agree": 3, "disagree": 0}, "mean_difference": 29.8, "mean_absolute_difference_as_percent_of_the_mean_size": 19.7, "mean_absolute_difference_in_changes_between_members_as_percent_of_their_mean_size": 14.8}}}, {"quantity": "the barrier on the lowest free path found, in meV per formula unit", "methods_and_checks": ["DFT, from structures that the learned potential PET-MAD proposed. Each semilocal functional has its own relaxations, and any other method is a single point on those of r²SCAN+rVV10. A film is a bulk cell, strained from its own composition's stress-free polar phase. A barrier is its top over the starting state, so it leaves out the larger climb from any lower structure on the way. On a free path the rows of atoms needn't reverse in step, so its barrier depends on the cell's size. The main method is r²SCAN+rVV10. The other methods have only the saddle that is highest in the main one. Barriers have no measured values. The nearest checks against measurements follow, for r²SCAN+rVV10. The steepest slope of a uniform reversal's energy against its polarisation, on the route where it's least, against the coercive fields along c of (111) HfO2 films with Ce, Y or Zr: 7.7 times as large on 5 values (mark 50%). This missed our marks. Films switch by nuclei and moving walls."], "members": [{"member": "Hf0.5Zr0.5O2", "note": "Its own record lists a doubt. In PET-MAD the free path passes through a structure 34 meV per formula unit below both polar states. The barrier that is given counts from the start, and the climb out of that structure is larger.", "r²SCAN+rVV10": 33.8, "r²SCAN": 33.2, "PBEsol": 30.9, "LDA": 33.7, "HSE06": 34.9}, {"member": "HfO2", "note": "Its own record lists a doubt. In PET-MAD the free path passes through a structure 40 meV per formula unit below both polar states. The barrier that is given counts from the start, and the climb out of that structure is larger.", "r²SCAN+rVV10": 34.1, "r²SCAN": 33.3, "PBEsol": 31.0, "LDA": 33.8, "HSE06": 34.9}, {"member": "ZrO2", "r²SCAN+rVV10": 27.8, "r²SCAN": 28.0, "PBEsol": 27.7, "LDA": 23.6, "HSE06": 28.1}], "agreement": {"margin": 2.0, "all methods": {"on_each_member's_sign": {"agree": 3, "disagree": 0}, "on_each_pair's_order": {"agree": 2, "disagree": 0, "too_close_to_tell": 1}}, "r²SCAN against r²SCAN+rVV10": {"on_each_member's_sign": {"agree": 3, "disagree": 0}, "on_each_pair's_order": {"agree": 2, "disagree": 0, "too_close_to_tell": 1}, "mean_difference": -0.4, "mean_absolute_difference_as_percent_of_the_mean_size": 1.7, "mean_absolute_difference_in_changes_between_members_as_percent_of_their_mean_size": 15.9}, "PBEsol against r²SCAN+rVV10": {"on_each_member's_sign": {"agree": 3, "disagree": 0}, "on_each_pair's_order": {"agree": 2, "disagree": 0, "too_close_to_tell": 1}, "mean_difference": -2.03, "mean_absolute_difference_as_percent_of_the_mean_size": 6.4, "mean_absolute_difference_in_changes_between_members_as_percent_of_their_mean_size": 47.6}, "LDA against r²SCAN+rVV10": {"on_each_member's_sign": {"agree": 3, "disagree": 0}, "on_each_pair's_order": {"agree": 2, "disagree": 0, "too_close_to_tell": 1}, "mean_difference": -1.53, "mean_absolute_difference_as_percent_of_the_mean_size": 4.8, "mean_absolute_difference_in_changes_between_members_as_percent_of_their_mean_size": 65.1}, "HSE06 against r²SCAN+rVV10": {"on_each_member's_sign": {"agree": 3, "disagree": 0}, "on_each_pair's_order": {"agree": 2, "disagree": 0, "too_close_to_tell": 1}, "mean_difference": 0.733, "mean_absolute_difference_as_percent_of_the_mean_size": 2.3, "mean_absolute_difference_in_changes_between_members_as_percent_of_their_mean_size": 12.7}}}, {"quantity": "the polarisation that reverses by the tetragonal structure, in μC/cm²", "methods_and_checks": ["DFT, from structures that the learned potential PET-MAD proposed. Each semilocal functional has its own relaxations, and any other method is a single point on those of r²SCAN+rVV10. A film is a bulk cell, strained from its own composition's stress-free polar phase. The nearest checks against measurements follow, for r²SCAN+rVV10. The polarisation by the tetragonal route, against spontaneous ones inferred from Y-doped HfO2 films: 12% off on 3 values (mark 20%). This met our marks. That polarisation, against √3 times the remanent one of (111) HfO2 films with Ce, Y or Zr: 2.1 times as large on 5 values (mark 20%); the changes are 46% off; 2 of 2 go the right way. This missed our marks. A remanent value counts only the part of a film that is polar and switches."], "members": [{"member": "Hf0.5Zr0.5O2", "r²SCAN+rVV10": 48.9, "r²SCAN": 47.2, "PBEsol": 49.5, "LDA": 51.4}, {"member": "HfO2", "r²SCAN+rVV10": 49.3, "r²SCAN": 47.6, "PBEsol": 49.7, "LDA": 52.0}, {"member": "ZrO2", "r²SCAN+rVV10": 48.3, "r²SCAN": 46.5, "PBEsol": 49.1, "LDA": 50.7}], "agreement": {"margin": 0.3, "all methods": {"on_each_member's_sign": {"agree": 3, "disagree": 0}, "on_each_pair's_order": {"agree": 2, "disagree": 0, "too_close_to_tell": 1}}, "r²SCAN against r²SCAN+rVV10": {"on_each_member's_sign": {"agree": 3, "disagree": 0}, "on_each_pair's_order": {"agree": 3, "disagree": 0}, "mean_difference": -1.73, "mean_absolute_difference_as_percent_of_the_mean_size": 3.5, "mean_absolute_difference_in_changes_between_members_as_percent_of_their_mean_size": 10.0}, "PBEsol against r²SCAN+rVV10": {"on_each_member's_sign": {"agree": 3, "disagree": 0}, "on_each_pair's_order": {"agree": 2, "disagree": 0, "too_close_to_tell": 1}, "mean_difference": 0.6, "mean_absolute_difference_as_percent_of_the_mean_size": 1.2, "mean_absolute_difference_in_changes_between_members_as_percent_of_their_mean_size": 40.0}, "LDA against r²SCAN+rVV10": {"on_each_member's_sign": {"agree": 3, "disagree": 0}, "on_each_pair's_order": {"agree": 3, "disagree": 0}, "mean_difference": 2.53, "mean_absolute_difference_as_percent_of_the_mean_size": 5.2, "mean_absolute_difference_in_changes_between_members_as_percent_of_their_mean_size": 30.0}}}, {"quantity": "the polarisation that reverses across the cation planes, in μC/cm²", "methods_and_checks": ["DFT, from structures that the learned potential PET-MAD proposed. Each semilocal functional has its own relaxations, and any other method is a single point on those of r²SCAN+rVV10. A film is a bulk cell, strained from its own composition's stress-free polar phase. The nearest checks against measurements follow, for r²SCAN+rVV10. The polarisation by the tetragonal route, against spontaneous ones inferred from Y-doped HfO2 films: 12% off on 3 values (mark 20%). This met our marks. That polarisation, against √3 times the remanent one of (111) HfO2 films with Ce, Y or Zr: 2.1 times as large on 5 values (mark 20%); the changes are 46% off; 2 of 2 go the right way. This missed our marks. A remanent value counts only the part of a film that is polar and switches."], "members": [{"member": "Hf0.5Zr0.5O2", "r²SCAN+rVV10": 66.6, "r²SCAN": 67.7, "PBEsol": 66.4, "LDA": 66.4}, {"member": "HfO2", "r²SCAN+rVV10": 67.3, "r²SCAN": 68.5, "PBEsol": 67.1, "LDA": 66.9}, {"member": "ZrO2", "r²SCAN+rVV10": 66.5, "r²SCAN": 67.8, "PBEsol": 66.4, "LDA": 66.6}], "agreement": {"margin": 0.3, "all methods": {"on_each_member's_sign": {"agree": 3, "disagree": 0}, "on_each_pair's_order": {"agree": 1, "disagree": 0, "too_close_to_tell": 2}}, "r²SCAN against r²SCAN+rVV10": {"on_each_member's_sign": {"agree": 3, "disagree": 0}, "on_each_pair's_order": {"agree": 2, "disagree": 0, "too_close_to_tell": 1}, "mean_difference": 1.2, "mean_absolute_difference_as_percent_of_the_mean_size": 1.8, "mean_absolute_difference_in_changes_between_members_as_percent_of_their_mean_size": 25.0}, "PBEsol against r²SCAN+rVV10": {"on_each_member's_sign": {"agree": 3, "disagree": 0}, "on_each_pair's_order": {"agree": 2, "disagree": 0, "too_close_to_tell": 1}, "mean_difference": -0.167, "mean_absolute_difference_as_percent_of_the_mean_size": 0.2, "mean_absolute_difference_in_changes_between_members_as_percent_of_their_mean_size": 12.5}, "LDA against r²SCAN+rVV10": {"on_each_member's_sign": {"agree": 3, "disagree": 0}, "on_each_pair's_order": {"agree": 1, "disagree": 0, "too_close_to_tell": 2}, "mean_difference": -0.167, "mean_absolute_difference_as_percent_of_the_mean_size": 0.3, "mean_absolute_difference_in_changes_between_members_as_percent_of_their_mean_size": 62.5}}}]}